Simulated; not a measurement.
{"formula": "K3Li2AuF9", "space_group": "C2/m", "property": "refractive index and optical absorption", "method": {"name": "r²SCAN by independent particles, moved to HSE06's gap, without excitons, local fields, phonons or spin–orbit coupling", "program": "dft", "known_error": "We have no test on magnets, and in our tests on 54 other crystals with direct gaps over 1.2 eV, it missed the refractive index measured below the gap by 3% on average."}, "notes": ["The onsets share the error of HSE06's gap. We have no test on such magnets, and in our tests on 44 magnetic insulators of 3d metals HSE06 missed the measured gap by 0.7 eV on average.", "The remaining notes are on the crystal's structure and ground state.", "r²SCAN can choose the wrong magnetic order, or give one to a crystal that really has none."], "caution": "Some of these results are doubtful; see the notes after them.", "structure": {"cell": {"a": 9.904, "b": 5.749, "c": 7.257, "beta": 90.79}, "sites": [["K", "2a", 0, 0, 0], ["K", "4i", 0.3376, 0, 0.2936], ["Li", "4i", 0.3342, 0, 0.8889], ["Au", "2c", 0, 0, 0.5], ["F", "2b", 0, 0.5, 0], ["F", "4e", 0.25, 0.25, 0], ["F", "4i", 0.1489, 0, 0.6713], ["F", "8j", 0.0932, 0.2511, 0.3465]], "relaxed_in": "r²SCAN", "starting_structure": "a calculated one from the Alexandria database"}, "values": {"refractive_index_at_long_wavelengths": 1.63, "electronic_permittivity": 2.67, "refractive_index_at_589_nm": 1.84, "refractive_index_at_589_nm_by_polarisation": {"at 4° from c": 1.71, "at 45° from a": 1.74, "at 44° from b": 2.04}, "birefringence_at_long_wavelengths": 0.031, "birefringence_at_589_nm": 0.334, "abbe_number": null, "onset_of_direct_absorption_at_1_per_μm_eV": 2.08, "onset_above_band_gap_eV": 0.08, "onset_of_direct_absorption_at_10_per_μm_eV": 2.56, "direct_absorption_at_589_nm_per_μm": 2.2, "efficiency_of_an_ideal_solar_cell_0.5_μm_thick_by_direct_absorption_percent": 14.4}, "ground_state": {"method": "r²SCAN", "program": "dft", "energy_above_hull_meV_per_atom": 31, "magnetic_order": "antiferromagnetic"}, "notes_on_the_results": {"notes": ["Every transition is moved up by 1.37 eV, which makes the least direct gap 2.07 eV, as in HSE06. The band gap in HSE06 is 2.01 eV, and without phonons nothing is absorbed between the two.", "The transition across r²SCAN's least direct gap is forbidden or nearly so: its Kane energy 2|p|²/m is under 0.01 eV. No transition at that point up to 3.0 eV higher has a mean Kane energy of 1 eV.", "Some polarisation reaches 1 per μm at 2.07 eV, and at 2.59 eV all of them do, a spread of 0.52 eV. The first polarisation lies at 36° from a and the last nearly perpendicular to the ab plane, 90° apart. In between, the strongest absorption falls back to 0.00 per μm, at 2.38 eV.", "Up to 9 eV, the mean ε₂, smoothed by 0.1 eV, has 7 peaks, of which the lowest in energy and the most prominent are 0.85 at 2.6 eV, 4.4 at 6.0 eV, 2.7 at 7.2 eV and 2.0 at 7.7 eV.", "Light of 589 nm lies above the direct gap, so the index there is the real part of a complex one, which we haven't tested and which can change fast with the wavelength. The mean index rises by 0.2660 from 656 to 486 nm, for an Abbe number of 3.1, which doesn't count, since the crystal absorbs at or near those wavelengths.", "Sunlight (AM1.5G) offers 14.5 mA/cm² above the band gap of 2.01 eV, of which a film 500 nm thick on a mirror, with no reflection at its front, absorbs 9.2 by direct transitions. With only the radiative loss of a perfect absorber with that gap, a film's efficiency would be 14.4%. That is as uncertain as the absorption near the edge.", "The shift exceeds the gap that it corrects, so the strength of the absorption near the edge is uncertain. Where that absorption is strong, the index is uncertain too, even at long wavelengths. In a magnet one shift for all transitions is crude, and those within an ion's own shell, which colour many such crystals, are missing. If p, d or f levels of Au form a band edge, spin–orbit coupling mixes them, which can brighten a weak or forbidden transition, though not one that parity forbids, and can shrink the spread between polarisations.", "The remaining notes are on the crystal's structure and ground state.", "The crystal's relaxation began in space group P-3m1 with 15 atoms in the primitive cell, and didn't keep that symmetry.", "Without a U, the gap in r²SCAN of a compound with moments on an open d shell can be several times too narrow."]}, "run_times": {"this_property": ["HSE06 single point with band energies (30 atoms, 18 k-points, bands at 6 k-points, spin-polarised): 1.8 min on 16 vCPUs (Intel Xeon).", "r²SCAN single point with independent-particle optics (30 atoms, 96 k-points, 204 bands, k·p interpolation between the k-points, spin-polarised): 1.7 min on 16 vCPUs (Intel Xeon).", "r²SCAN single point with independent-particle optics (30 atoms, 96 k-points, 1 k-point for the optics, 39 empty bands, spin-polarised): 1.9 min on 16 vCPUs (Intel Xeon).", "Together these used 87 vCPU-minutes."]}}